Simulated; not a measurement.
{"formula": "C10H10CoN12O2", "space_group": "P2_1/c", "property": "orbital make-up of the electronic states", "method": {"name": "r²SCAN+rVV10, with Löwdin's projections of the states", "program": "our DFT code", "known_error": "In our tests on 61 crystals, our DFT code and VASP agreed within 0.05 eV on a centre and 1 point on a share nine times in ten, but another choice of orbitals often changes a share by 10 to 60% of itself, and typically moves a centre by 0.1 eV, or by 0.3 for an early metal's d and 0.7 for a metal's p."}, "notes": ["Our DFT code projects the states on free atoms' orbitals, made orthogonal by Löwdin's method, and our own script averages over energy, so counts and shares are approximate.", "A shell's centre is the mean energy of the middle 80% of its filled states, over all its element's atoms, and its marks are the means around their 10% and 90% points. Its count includes its share of the bonds, so a formally empty shell has one too.", "What a shell has below the lowest energy that is counted, as in the 2s bands of N, O and F, is left out, so its count can be short.", "Energies are from the valence-band top, and states are counted down to −12 eV. A shell may have gaps between its marks, so its centre is a mean and needn't be a level. Weight in a distant band can pull a mark far out, and the centre too.", "The shares of the highest filled and the lowest empty state are means over any states that are degenerate with them. Those within 0.3 eV can differ, since a flatter band nearby can outweigh that state.", "The rest of the states lies in shells that aren't named, such as most elements' outer s, or in no orbital, as between the atoms. Most metals' empty p shells aren't projected on, so their neighbours' counts and shares take in part of that weight.", "The remaining notes are on the crystal's structure and ground state.", "Without a U, the gap in r²SCAN+rVV10 of a compound with moments on an open d shell can be several times too narrow.", "r²SCAN+rVV10 can choose the wrong magnetic order, or give one to a crystal that really has none."], "caution": "The crystal's structure or ground state is in some doubt; see the notes after the results.", "values": {"filled_shells": {"Co 3d": {"electrons_per_atom": 7.2, "centre_eV": -1.82, "lower_mark_eV": -5.0, "upper_mark_eV": -0.1}, "C 2p": {"electrons_per_atom": 2.4, "centre_eV": -5.95, "lower_mark_eV": -9.7, "upper_mark_eV": -1.9}, "O 2p": {"electrons_per_atom": 5.1, "centre_eV": -5.09, "lower_mark_eV": -8.8, "upper_mark_eV": -2.4}, "N 2p": {"electrons_per_atom": 3.3, "centre_eV": -4.78, "lower_mark_eV": -9.9, "upper_mark_eV": -1.9}, "H 1s": {"electrons_per_atom": 0.5, "centre_eV": -7.02, "lower_mark_eV": -9.4, "upper_mark_eV": -4.2}}, "shares_within_0.3_eV_of_the_valence_band_top_percent": {"Co 3d": 75, "N 2p": 13, "C 2p": 4, "O 2p": 2, "H 1s": 1, "the rest": 5}, "shares_within_0.3_eV_of_the_conduction_band_bottom_percent": {"Co 3d": 63, "N 2p": 20, "C 2p": 14, "O 2p": 1, "the rest": 2}, "shares_of_the_highest_filled_state_percent": {"Co 3d": 89, "O 2p": 4, "C 2p": 4, "N 2p": 3, "the rest": 1}, "shares_of_the_lowest_empty_state_percent": {"Co 3d": 90, "N 2p": 4, "C 2p": 3, "O 2p": 1, "the rest": 1}, "other_spins_edge_below_the_valence_band_top_eV": 0.21, "other_spins_edge_above_the_conduction_band_bottom_eV": 0.18, "top_and_bottom_have_opposite_spins": false}, "structure": {"cell": {"a": 6.083, "b": 11.239, "c": 10.396, "beta": 108.29}, "sites": [["Co", "2a", 0, 0, 0], ["C", "4e", 0.0422, 0.2454, 0.5708], ["C", "4e", 0.1242, 0.7044, 0.3714], ["C", "4e", 0.1113, 0.1267, 0.586], ["C", "4e", 0.2807, 0.2212, 0.9435], ["C", "4e", 0.3485, 0.1598, 0.4592], ["O", "4e", 0.2481, 0.5265, 0.6863], ["N", "4e", 0.1284, 0.1778, -0.0003], ["N", "4e", 0.1919, 0.5912, 0.3952], ["N", "4e", 0.2265, 0.7442, 0.7897], ["N", "4e", 0.2645, 0.0838, 0.531], ["N", "4e", 0.3391, 0.5731, 0.3251], ["N", "4e", 0.3594, 0.6717, 0.2622], ["H", "4e", 0.0388, 0.0661, 0.6433], ["H", "4e", 0.2497, 0.6072, 0.7266], ["H", "4e", 0.3508, 0.1598, 0.8859], ["H", "4e", 0.4057, 0.5063, 0.6879], ["H", "4e", 0.4726, 0.1258, 0.4131]], "relaxed_in": "r²SCAN+rVV10", "starting_structure": "a measured one from the Crystallography Open Database"}, "ground_state": {"method": "r²SCAN+rVV10", "program": "our DFT code", "energy_above_hull_meV_per_atom": 246, "magnetic_order": "ferromagnetic", "kind_of_order_is_decided_in_this_method": false}, "notes_on_the_results": {"notes": ["The remaining notes are on the crystal's structure and ground state.", "Its volume ends 6% smaller than in the measured structure from which it began. The calculation leaves out thermal and zero-point expansion.", "The magnetic order is undecided, since the lowest states are too close to rank with confidence."]}, "run_times": {"this_property": ["Our DFT code, r²SCAN+rVV10 single point with density of states (70 atoms, 45 k-points, 300-point k-mesh for the density of states, spin-polarised): 18 min on 16 vCPUs (Intel Xeon)."]}}